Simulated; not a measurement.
{"formula": "Sc2RuAl3", "space_group": "P6_3/mmc", "property": "surface energy and work function", "of": {"face": "(0 0 0 1)", "termination": "half a plane of Al, with Sc at 1.67 Å beneath it as cut"}, "method": {"name": "r²SCAN on a slab", "program": "dft", "known_error": "In our r²SCAN tests on four faces of Fe and Ni, work functions were 0.25 to 1.0 eV too low, and Fe's mean surface energy matched measurement; other magnets' are untested."}, "notes": ["The slab was started in the crystal's magnetic order, and no other was tried at the face.", "The surface stress is rough: in our test on one face of a metal, it went from 0.8 to 1.9 N/m with the mesh and the thickness.", "The cut leaves half of one plane on each side, and a face that ends in a whole plane can have very different values.", "The cut breaks 37.3 Sc–Al (3.02 to 3.12 Å), 12.4 Ru–Al (2.61 Å), 8.3 Al–Al (2.61 Å) and 4.1 Sc–Sc (3.33 Å) bonds per nm², for the two new faces together.", "The slab is bare and stoichiometric. A learned potential (PET-OMat) chose its cut and starting positions, from which r²SCAN relaxed it. A reconstruction may have been missed, and no other thickness was tried."], "caution": "The crystal's structure or ground state is in some doubt; see the notes after the results.", "structure": {"cell": {"a": 5.281, "c": 8.528}, "sites": [["Sc", "4f", "1/3", "2/3", 0.0546], ["Ru", "2a", 0, 0, 0], ["Al", "6h", 0.8353, 0.6706, 0.25]], "relaxed_in": "r²SCAN", "starting_structure": "a calculated one from the Materials Project", "slab": {"atoms": 48, "thickness_A": 17.1, "surface_cell": {"a": 5.28, "b": 9.15, "gamma": 90.0}}}, "values": {"surface_energy_J_per_m2": 2.02, "work_function_eV": 4.35, "tensile_surface_stress_averaged_over_directions_N_per_m": 2.0, "outer_atoms_move_out_from_slab_middle_A": {"Al": {"least": -0.27, "greatest": -0.17}}}, "ground_state": {"method": "r²SCAN", "program": "dft", "energy_above_hull_meV_per_atom": 0, "magnetic_order": "ferromagnetic", "kind_of_order_is_decided_in_this_method": false}, "notes_on_the_results": {"notes": ["Another cut of this face gives 2.05 J/m², as the mean of its two sides.", "The remaining notes are on the crystal's structure and ground state.", "The magnetic order is undecided, since the lowest states are too close to rank with confidence. DFT often gives a metal weak moments that the real one lacks, so this one's may not be real."]}, "run_times": {"this_property": ["The learned potential PET-OMat, first guess at the structure, which DFT may not use (12 atoms): 11 s on 4 vCPUs (AMD EPYC).", "The learned potential PET-OMat, screening and relaxations of candidate slabs, 3 runs (at most 96 atoms): from 41 s (1 face) to 5.3 min (12 faces) on 16 vCPUs, summing to 7.3 min.", "r²SCAN relaxation in a fixed cell, 5 runs (spin-polarised, cell with vacuum): from 53 s (24 atoms, 49 k-points, 5 steps) to 6.9 min (72 atoms, 16 k-points, 5 steps) on 16 vCPUs (AMD EPYC), summing to 19 min.", "r²SCAN single point, 10 runs (spin-polarised): from 29 s (12 atoms, 968 k-points) to 9.7 min (72 atoms, 36 k-points, cell with vacuum) on 16 vCPUs (AMD EPYC), summing to 35 min.", "Together these used 16 vCPU-hours.", "These runs were for 5 cuts of its faces together."]}}